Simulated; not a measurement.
{"formula": "CH10Cl3MnNO2", "space_group": "P2_1/c", "property": "refractive index and optical absorption", "method": {"name": "r²SCAN+U+rVV10 by independent particles, moved to HSE06's gap, without excitons, local fields, phonons or spin–orbit coupling", "program": "dft", "known_error": "We have no test on magnets, and in our tests on 54 other crystals with direct gaps over 1.2 eV, it missed the refractive index measured below the gap by 3% on average."}, "notes": ["In a magnet one shift for all transitions is crude, and those within an ion's own shell, which colour many such crystals, are missing. Local fields would lower the index and the absorption most for light polarised perpendicular to its chains.", "The onsets share the error of HSE06's gap. We have no test on such salts of divalent manganese, and in our tests on ten ionic halides without moments, to which it gave 4 to 6 eV, HSE06 was 1.1 to 2.6 eV narrower than the measured band gap.", "The remaining notes are on the crystal's structure and ground state.", "In our tests on oxides of divalent Mn or Ni, the gap in r²SCAN with a U was mostly too narrow, by up to 1.8 eV.", "r²SCAN+U+rVV10 can choose the wrong magnetic order, or give one to a crystal that really has none."], "values": {"refractive_index_at_long_wavelengths": 1.63, "electronic_permittivity": 2.67, "refractive_index_at_589_nm": 1.65, "refractive_index_at_589_nm_by_polarisation": {"at 5° from a": 1.62, "nearly perpendicular to the ab plane": 1.65, "along b": 1.68}, "birefringence_at_long_wavelengths": 0.056, "birefringence_at_589_nm": 0.06, "abbe_number": 51, "onset_of_direct_absorption_at_1_per_μm_eV": 5.95, "onset_above_band_gap_eV": 0.31, "onset_of_direct_absorption_at_10_per_μm_eV": 6.03, "direct_absorption_at_589_nm_per_μm": 0, "efficiency_of_an_ideal_solar_cell_0.5_μm_thick_by_direct_absorption_percent": 0.0}, "structure": {"cell": {"a": 7.688, "b": 8.988, "c": 11.375, "beta": 90.06}, "sites": [["N", "4e", 0.0673, 0.1692, 0.2907], ["H", "4e", 0.0262, 0.6218, 0.2626], ["H", "4e", 0.0845, 0.1833, 0.9337], ["H", "4e", 0.1021, 0.6597, 0.6575], ["H", "4e", 0.1449, 0.086, 0.324], ["H", "4e", 0.0909, 0.6868, 0.0598], ["H", "4e", 0.1434, 0.235, 0.2377], ["H", "4e", 0.3195, 0.0099, 0.05], ["H", "4e", 0.297, 0.6694, 0.8759], ["H", "4e", 0.3389, 0.1744, 0.0917], ["H", "4e", 0.3222, 0.5229, 0.9485], ["Mn", "4e", 0.4659, -0.0045, 0.7513], ["C", "4e", 0.0159, 0.7402, 0.6161], ["O", "4e", 0.3334, 0.0721, 0.12], ["O", "4e", 0.3178, 0.5619, 0.8682], ["Cl", "4e", 0.238, 0.0861, 0.6103], ["Cl", "4e", 0.2383, 0.602, 0.3893], ["Cl", "4e", 0.4896, 0.2533, 0.3508]], "relaxed_in": "r²SCAN+U+rVV10 (U = 1.7 eV on Mn)", "starting_structure": "a calculated one from the Materials Project"}, "ground_state": {"method": "r²SCAN+U+rVV10", "program": "dft", "energy_above_hull_meV_per_atom": 24, "magnetic_order": "antiferromagnetic"}, "notes_on_the_results": {"notes": ["Every transition is moved up by 0.92 eV, which makes the least direct gap 5.66 eV, as in HSE06. That is also its band gap, to within 0.02 eV.", "The transition across r²SCAN+U+rVV10's least direct gap, at Γ, is weak: its Kane energy 2|p|²/m is 0.08 eV, as a mean over polarisations. That is summed over the 2 transitions within about 0.03 eV of the lowest. The first transition at that point whose mean Kane energy is 1 eV or more lies 1.17 eV higher.", "The polarisations' onsets lie close together: their spread, from where one reaches 1 per μm to where all do, is 0.05 eV.", "Up to 13 eV, the mean ε₂, smoothed by 0.1 eV, has peaks of 0.40 at 6.1 eV, 2.0 at 8.1 eV and 3.4 at 11.2 eV."]}, "run_times": {"this_property": ["HSE06 single point with band energies (72 atoms, 8 k-points, bands at 4 k-points, spin-polarised): 77 s on 32 vCPUs (AMD EPYC).", "r²SCAN+U+rVV10 single point with independent-particle optics (72 atoms, 60 k-points, 337 bands, k·p interpolation between the k-points, spin-polarised): 6.3 min on 16 vCPUs (AMD EPYC).", "r²SCAN+U+rVV10 single point with independent-particle optics (72 atoms, 60 k-points, 1 k-point for the optics, 141 empty bands, spin-polarised): 4.9 min on 16 vCPUs (AMD EPYC).", "Together these used 3.7 vCPU-hours."]}}